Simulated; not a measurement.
{"material": "amorphous InGaZnO₄", "defect": "Ta in place of Ga", "method": "These results are calculated by density functional theory, in the hybrid HSE06 unless a key names another functional. The film is modelled by 6 periodic cells, with no surface, which were chosen from 8 for a low energy and a wide gap. First the learned potential PET-MAD-S 1.6 quenched them from the melt at about 60 K/ps, with springs to keep hot anions from pairing. r²SCAN then aged each by keeping whichever of over 100 local disturbances lowered it, and r²SCAN+rVV10 relaxed it to zero stress. Plain r²SCAN then relaxed its atoms once more. Each site is a random Ga atom of a cell. The film only relaxes about the defect, and isn't melted or annealed with it, so an impurity that was there during growth may be bonded otherwise. Our plane-wave PAW DFT code relaxed each charge at fixed volume and spin, first in r²SCAN (500 eV) from distorted starts and from the neighbouring charges' structures, and then in HSE06 (450 eV) from the best of those, at the k-point (¼, ¼, ¼), with Γ too for the band edges. Spin–orbit coupling and zero-point motion are left out. Charged cells have Kumagai and Oba's correction, and vertical levels that of Gake et al., both in our own code, with the film's dielectric constants from perturbation theory in r²SCAN, at Γ in one to three of its cells. A carrier that is trapped away from the defect gets a point charge of its own, even in a neutral cell. Where such a neutral has one pair and no spin, the defect's point charge is shifted by the dipole of the ions' moves. With a distant carrier the correction is rough, and can be off by more than the error stated below.", "known_error": "In our tests, mostly on vacancies, H and main-group guests in oxides and nitrides, a site's thermodynamic level in HSE06 moved by 0.05 eV in VASP at the same structures (root mean square), by 0.2 in a cell four times as large, and by 0.2 with 60% more starts, which moved a mean of six sites by 0.1. Most hardly moved, and a few by 1 eV or more. Those starts moved HSE06's vertical levels by 0.4 eV, and formation energies in both HSE06 and r²SCAN by 0.2, apart from two sites in Si₃N₄. Where we compared them, HSE06's gaps of such cells lay from about 1.5 eV under measured ones (SiO₂ and AlN) to about 1 over (Nb₂O₅), so whether a level near an edge is in a real film's gap isn't settled.", "check_against_measurements": "In HSE06, eleven vertical levels in amorphous oxides were 0.9 eV from measured absorption, photoemission and detrapping energies (root mean square), which misses our bar of 0.6, though an absorption also has the attraction that these leave out. The error in a change was 1.2 eV, against 2.1 for predicting none. HSE06's thermodynamic levels in two silicate glasses failed against redox potentials in melts: under 80% of pairs were in order, and changes were worse than predicting none. A melt compensates each charge and these cells don't, and the errors follow the defect's charge, by about 1 eV for each unit.", "definitions": "A level is the Fermi level at which two relaxed charges are equal in energy, whatever barrier lies between them. A vertical level keeps the atoms of its first charge, and has no attraction between electron and hole. Each method's edges are its own highest filled and lowest empty levels of the same cell with nothing added. They can be tail states, and they and the film's own traps can lie on the miscoordinated atoms that a fast quench leaves. U is the level at which a charge gains an electron less that at which it loses one. It is given only at sites where every carrier is on or beside the defect, and the spin on the Ta changes in both steps with no bond between anions made or broken, so its mean needn't be the difference of the mean levels. A carrier counts as spread if under about half of it lies in a sphere of 15 atoms' volume. So small a cell can't hold a shallow, hydrogen-like state. A state with no unpaired electron is spin-restricted. Each method has its own state of each charge, which is the lowest that it found before any correction, except that one with a spread carrier has to be 0.7 eV lower to count, and one with a carrier trapped elsewhere 0.5 eV. Charges that weren't tried can be lower, as the film itself can trap further carriers. A bond is any contact within 0.45 Å of the covalent radii's sum that no third atom bridges at over 80°. But two cations, or two anions, that have two N or O neighbours in common count as bonded only if they share a filled orbital near the gap. Formation energies have the Fermi level at the method's own valence edge, and exchange atoms with bcc Ta and α-Ga. They leave out what the glass itself gained, where undoing the defect shows a gain. If the Ta held all the change, its formal valence would be the charge plus 3.", "charges_tried": ["+2", "+1", "0", "−1"], "sites": 6, "levels": [{"charges": "+2/+1", "above_valence_edge_in_hse06_ev": null, "below_conduction_edge_in_hse06_ev": null, "above_valence_edge_by_site_in_hse06_ev": [null, null, null, null, null, null], "notes_on_hse06": ["At all 6 sites there is no value, as a carrier is spread over the cell at charge +1."]}, {"charges": "+1/0", "above_valence_edge_in_hse06_ev": null, "below_conduction_edge_in_hse06_ev": null, "above_valence_edge_by_site_in_hse06_ev": [null, null, null, null, null, null], "notes_on_hse06": ["At 4 of the 6 sites there is no value, as a carrier is spread over the cell at charge +1.", "At 2 of the 6 sites there is no value, as a carrier is spread over the cell at charge +1 and 0."]}, {"charges": "0/−1", "above_valence_edge_in_hse06_ev": null, "below_conduction_edge_in_hse06_ev": null, "above_valence_edge_by_site_in_hse06_ev": [null, null, null, null, null, null], "notes_on_hse06": ["At 4 of the 6 sites there is no value, as a carrier is spread over the cell at charge −1.", "At 2 of the 6 sites there is no value, as a carrier is spread over the cell at charge 0 and −1."]}, {"charges": "+2/0", "above_valence_edge_in_hse06_ev": {"mean": 3.21, "standard_deviation": 0.15, "sites": 4}, "below_conduction_edge_in_hse06_ev": {"mean": -0.45, "standard_deviation": 0.14, "sites": 4}, "above_valence_edge_by_site_in_hse06_ev": [3.41, null, 3.12, 3.21, null, 3.09], "above_valence_edge_where_all_carriers_are_on_or_beside_the_defect_in_hse06_ev": {"mean": 3.27, "standard_deviation": 0.21, "sites": 2}, "above_valence_edge_in_r2scan_ev": {"mean": 2.26, "standard_deviation": 0.15, "sites": 4}, "notes_on_hse06": ["At 4 of the 6 sites it lies above the conduction edge, so charge 0 is at best metastable.", "At 2 of the 6 sites there is no value, as a carrier is spread over the cell at charge 0.", "At 2 of the 6 sites a carrier lies mainly on the film's atoms beyond the defect's first neighbours at charge 0, in a trap that the film has anyway or that the defect made."]}], "vertical_levels": [{"from_charge": "0", "to_charge": "+1", "above_valence_edge_in_hse06_ev": {"mean": 1.49, "standard_deviation": 0.01, "sites": 2}, "below_conduction_edge_in_hse06_ev": {"mean": 1.25, "standard_deviation": 0.06, "sites": 2}, "above_valence_edge_by_site_in_hse06_ev": [1.48, null, 1.5, null, null, null], "notes_on_hse06": ["At 4 of the 6 sites there is no value, as a carrier lay away from the defect, the orbital nearest the gap wasn't the defect's, the changed state wasn't found on it, or a calculation failed. Any mean leaves such sites out."]}], "states_in_hse06": [{"charge": "+2", "sites_where_it_is_the_lowest_of_the_charges_tried_somewhere_in_the_gap": 6, "sites_by_unpaired_electrons": {"0": 6}, "bonds_of_the_added_Ta": {"O": {"mean_number": 5.0, "mean_length_angstrom": 1.93}}, "formation_energy_in_r2scan_ev": {"mean": -5.82, "standard_deviation": 0.73, "sites": 6}}, {"charge": "+1", "sites_by_where_its_carriers_lie": {"some spread over the cell": 6}, "sites_where_it_is_the_lowest_of_the_charges_tried_somewhere_in_the_gap": 0}, {"charge": "0", "sites_by_where_its_carriers_lie": {"on or beside the defect": 2, "some spread over the cell": 2, "some trapped elsewhere in the film": 2}, "sites_where_it_is_the_lowest_of_the_charges_tried_somewhere_in_the_gap": 0, "sites_by_unpaired_electrons": {"0": 4}, "the_guests_spin_and_bonds_are_of": "the 2 of these sites with no carrier elsewhere", "bonds_of_the_added_Ta": {"O": {"mean_number": 5.0, "mean_length_angstrom": 2.0}, "Ga": {"mean_number": 0.5, "mean_length_angstrom": 2.82}, "In": {"mean_number": 0.5, "mean_length_angstrom": 2.79}}, "formation_energy_in_r2scan_ev": {"mean": -1.48, "standard_deviation": 0.91, "sites": 4}}, {"charge": "−1", "sites_by_where_its_carriers_lie": {"some spread over the cell": 6}, "sites_where_it_is_the_lowest_of_the_charges_tried_somewhere_in_the_gap": 0}], "film": {"cells": 6, "atoms_in_a_cell": {"Ga": 15, "In": 15, "O": 60, "Zn": 15}, "atoms_of_all_its_cells_by_number_of_bonds_in_r2scan": {"Ga": {"4": 48, "5": 37, "6": 5}, "In": {"5": 43, "6": 47}, "O": {"2": 1, "3": 147, "4": 210, "5": 2}, "Zn": {"3": 1, "4": 60, "5": 28, "6": 1}}, "density_in_r2scan_rvv10_g_per_cm3": 6.09, "static_dielectric_constant_in_r2scan": 12.78, "electronic_dielectric_constant_in_r2scan": 4.14, "gap_in_hse06_ev": 2.69, "gap_in_r2scan_ev": 1.5, "cells_found_to_trap_one_hole_stably_with_nothing_added_in_hse06": "6 of 6", "level_of_that_hole_above_valence_edge_in_hse06_ev": {"mean": 0.62, "standard_deviation": 0.11, "sites": 6}, "cells_found_to_trap_one_electron_stably_with_nothing_added_in_hse06": "0 of 6"}, "run_times": ["a batch of r²SCAN relaxations in our DFT code, 92 runs (105 atoms): 16 to 848 s each on 16 vCPUs (AMD EPYC, Intel Xeon).", "a batch of r²SCAN single points in our DFT code, 6 runs (105 atoms): 10 to 14 s each on 16 vCPUs (AMD EPYC).", "a batch of HSE06 relaxations in our DFT code, 39 runs (105 atoms): 81 to 1,925 s each on 16 vCPUs (AMD EPYC, Intel Xeon).", "a batch of HSE06 single points in our DFT code, 8 runs (105 atoms): 35 to 202 s each on 16 vCPUs (AMD EPYC).", "a further r²SCAN relaxation in our DFT code (105 atoms): 111 s on 16 vCPUs (Intel Xeon).", "a further HSE06 relaxation in our DFT code, 3 runs (105 atoms): 163 to 673 s each on 16 vCPUs (Intel Xeon).", "a further HSE06 relaxation in our DFT code, 2 runs (105 atoms): 1,131 to 1,163 s each on 8 vCPUs (Intel Xeon)."]}